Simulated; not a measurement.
{"formula": "SrRhCu3", "space_group": "Cmcm", "property": "altermagnetism and spin splitting", "method": {"name": "r²SCAN", "program": "dft", "known_error": "Its classing of a given order agreed with a second analysis for all 137 antiferromagnets in our tests, so it is as sure as the calculated order and structure."}, "caution": "The crystal's structure or ground state is in some doubt; see the notes after the results.", "values": {"is_altermagnet": false, "largest_spin_moment_within_a_sphere_μB": 0.43}, "structure": {"cell": {"a": 5.665, "b": 11.975, "c": 5.02}, "sites": [["Sr", "4c", 0, 0.3977, 0.25], ["Rh", "4a", 0, 0, 0], ["Cu", "4c", 0, 0.8089, 0.25], ["Cu", "8g", 0.2147, 0.1583, 0.25]], "relaxed_in": "r²SCAN", "starting_structure": "a calculated one from the Alexandria database"}, "ground_state": {"method": "r²SCAN", "program": "dft", "energy_above_hull_meV_per_atom": 138, "magnetic_order": "antiferromagnetic"}, "notes_on_the_results": {"notes": ["In the calculated order, spins are parallel out to 6.20 Å, and opposed in all of the Rh–Rh pairs at 6.62 Å and in all at 7.08 Å. The real crystal's pattern can be another.", "It isn't an altermagnet, since a translation takes one spin's atoms to the other's, which makes the two spins' bands the same at every k-point. None of the orders that were searched is one.", "The remaining notes are on the crystal's structure and ground state.", "DFT often gives a metal weak moments that the real one lacks, so this one's may not be real.", "The ground state leaves out spin–orbit coupling, which is strong on Rh, and can change or remove the moments, and with them the order and any gap."]}}